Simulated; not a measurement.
{"formula": "Zr6AuBi", "space_group": "Pm-3", "property": "surface energy and work function", "of": {"face": "(1 1 0)", "terminations": ["AuBi, with 2 Zr at 0.99 Å beneath it as cut", "2 Zr, with 2 Zr at 0.99 Å and 2 Zr at 1.98 Å beneath it as cut"]}, "method": {"name": "r²SCAN on a slab", "program": "dft", "known_error": "In our r²SCAN tests, work functions were 0.2 eV too low on average and up to 0.7 (37 faces of 16 crystals), and five elements' mean surface energies within 21% of measurement; compounds' are untested."}, "notes": ["The surface stress is rough: in our test on one face of a metal, it went from 0.8 to 1.9 N/m with the mesh and the thickness.", "The cut breaks 22.6 Zr–Zr (2.71 to 3.43 Å), 13.5 Zr–Au (3.11 Å) and 13.5 Zr–Bi (3.15 Å) bonds per nm², for the two new faces together.", "The slab's two sides differ, so its energy and stress are their means, and any pair of numbers is in the order of the terminations.", "The slab is bare and stoichiometric. A learned potential (PET-OMat) chose its cut and starting positions, from which r²SCAN relaxed it, with its middle held. A reconstruction may have been missed, and no other thickness was tried.", "The values leave out spin–orbit coupling."], "structure": {"cell": {"a": 5.597}, "sites": [["Zr", "6f", 0.242, 0, 0.5], ["Au", "1a", 0, 0, 0], ["Bi", "1b", 0.5, 0.5, 0.5]], "relaxed_in": "r²SCAN", "starting_structure": "a calculated one from the Alexandria database", "slab": {"atoms": 24, "thickness_A": 11.9, "surface_cell": {"a": 5.6, "b": 7.92, "gamma": 90.0}}}, "values": {"mean_surface_energy_J_per_m2": 1.69, "work_function_eV": [4.18, 3.36], "mean_tensile_surface_stress_averaged_over_directions_N_per_m": 1.5, "outer_atoms_move_out_from_slab_middle_A": [{"Au": -0.46, "Bi": 0.01}, {"Zr": {"least": -0.29, "greatest": -0.11}}]}, "ground_state": {"method": "r²SCAN", "program": "dft", "energy_above_hull_meV_per_atom": 18, "magnetic_order": "none"}, "notes_on_the_results": {"notes": ["Another cut of this face gives 1.69 J/m², as the mean of its two sides.", "Another cut of this face gives 1.7 J/m²."]}, "run_times": {"this_property": ["The learned potential PET-OMat, first guess at the structure, which DFT may not use (8 atoms): 8 s on 4 vCPUs (AMD EPYC).", "The learned potential PET-OMat, screening and relaxations of candidate slabs, 3 runs (at most 112 atoms): from 36 s (1 face) to 2.9 min (9 faces) on 16 vCPUs, summing to 4.2 min.", "r²SCAN relaxation in a fixed cell, 6 runs (cell with vacuum): from 72 s (48 atoms, 28 k-points, 7 steps) to 3.3 min (48 atoms, 20 k-points, 6 steps) on 16 vCPUs, summing to 13 min.", "r²SCAN single point, 9 runs: from 45 s (16 atoms, 600 k-points) to 3.8 min (48 atoms, 35 k-points, cell with vacuum) on 16 vCPUs (Intel Xeon), summing to 17 min.", "r²SCAN single point, 3 runs (8 atoms): from 70 s (1,200 k-points) to 2.9 min (1,218 k-points) on 4 vCPUs (Intel Xeon), summing to 5.7 min.", "Together these used 9.5 vCPU-hours.", "These runs were for 6 cuts of its faces together."]}}